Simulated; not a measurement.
{"title": "the dangling bond of (*C)₃Si• taking Br from HBr, on 4H-SiC(0001), with one H on each top Si atom", "sort": "a dangling bond's halogenation", "process": "chemical etching, by neutral molecules or atoms in a vacuum, with no ions, light or solvent", "equation": "(*C)₃Si• + HBr(g) → (*C)₃SiBr + H(g)", "notation": "A star marks an atom that is bound to the rest of the solid, a dot a dangling bond, and (g) one molecule or atom in the gas.", "surface": "4H-SiC(0001), with one H on each top Si atom. On the reacting Si atom, H was taken off, which leaves a dangling bond.", "molecules": ["HBr, hydrogen bromide"], "series": [{"series": "A dangling bond takes a halogen from a molecule (the surface: 4H-SiC(0001), with one H on each top Si atom; the site: 1; the atom's end groups: none; the atom's bonds to the solid: 3)", "what_changes": "the etchant", "here": "HBr"}, {"series": "A dangling bond takes a halogen from a molecule (the etchant: HBr; the atom's end groups: none; the atom's bonds to the solid: 3)", "what_changes": "the surface and its site", "here": "4H-SiC(0001), with one H on each top Si atom; site 1; (*C)₃Si"}], "method": {"slab": "The slab was cut from the bulk crystal, with 4 bilayers and an H-capped back. The lowest bilayer and its H are held. For this record DFT relaxed all but the 36 held atoms of the slab's 119 (Si₄₈C₄₈H₂₃), in a periodic cell of 10.65 by 10.65 Å at 120° (0.98 nm²) that is 27.5 Å high. The cell's sides and the held atoms' places were set beforehand, with our DFT code, another plane-wave PAW code.", "dft": "Plane-wave PAW DFT in VASP 6.6.1, with a cutoff of 500 eV, the Γ point alone, Gaussian smearing of 0.01 eV and a dipole correction. Each gas is one molecule in a box, at the same cutoff. The PAW datasets are VASP's Br_GW, C_GW_new, H_GW and Si, whose projectors are applied in real space on slabs. Structures were converged on r²SCAN+rVV10's own forces, to 0.03 eV/Å unless a doubt says otherwise, by our optimiser, in which a learned potential only chooses the next point. Each energy is then a single point from a fresh start, with its total moment held at a whole number. Where a closed shell on a slab had orbitals that polarise easily, or a narrow gap, a start with opposed moments was tried too, and a triplet if that won, if the gap was narrow or, in r²SCAN+rVV10, if one atom had filled and empty levels close together. A molecule with a small gap was tried at other total moments. Other methods began from r²SCAN+rVV10's moments, and on a slab kept an open shell's total. The lowest state is given, and that search can miss a lower one. The values in HSE06-D3(BJ), rev-vdW-DF2 and RPBE are such single points on r²SCAN+rVV10's structures, and not those methods' own minima or saddles. RPBE has no dispersion term, so can put a state that dispersion binds, as it does a large adsorbed molecule, far too high. Short launches in RPBE start each run, seed its spins, and print the charges of r²SCAN+rVV10's orbitals, which they then hold still. Their energies and forces, of which VASP can warn, aren't used. HSE06's exact exchange is on VASP's coarser grid (PRECFOCK = Fast), which by an estimate puts about 1% of such cases off by 0.02 to 0.05 eV, or over 10% of a small value.", "search": "Paths were searched with the potential PET-MAD (PET-MAD-S 1.6, learned from r²SCAN without spin), with D3(BJ) added. From 1 choice of reacting atoms it relaxed 240 poses with the bonds half made, tried to climb from 7 of them to saddles, and drove the bonds from 78 other starts, and found 0 paths. 2 of the lowest paths were then tried in DFT. A path, or another reaction altogether, may exist. Beside those counts, a second search from 24 new starts, with another learned potential, offered DFT two further paths. The lowest product was also sought by a second search, from new starts.", "zero_point_terms": "They are harmonic, from the vibrations of 6 atoms at and around the reacting bonds, with all the others held. DFT's are from central differences of 0.03 Å, which soften the turning of an X–H, so that a free H₂'s or HF's reads up to about 200i cm⁻¹. "}, "known_errors": ["For five abstractions of H from silanes and germane by H or Br atoms in the gas, whose measured activation energies are 0.03 to 0.22 eV, r²SCAN+rVV10 and HSE06-D3(BJ) gave no barrier, and CCSD(T) on r²SCAN+rVV10's paths was 67% too low, so all missed our mark. These checks, and any counts of repeated searches, are from calculations in our DFT code, another code. The quickest 26 of 28 steps that were searched afresh in both codes had the same sort of outcome, though in one a search found only a part of the path. Their r²SCAN+rVV10 barriers and other energies differed by a mean 0.018 eV (under 2%), and by at most 0.05 eV but for two reaction energies (0.13 and 0.28 eV), whose searches probably found different products. The other 2 weren't compared.", "In a random 44 steps with a whole barrier, a harder search from another seed moved that by a mean 0.04 eV (3%), and lowered no highest saddle by over 0.05 eV, but in two it found only a barrier 0.3 or 0.5 eV (5 or 48%) higher. Of eight with a partial or stray path, it lowered one by 1.05 eV (75% of those barriers' mean). Of 11 with no barrier, it gave a saddle in one. ", "Energies are electronic ones, extrapolated to no smearing, with no zero-point, thermal or entropy terms and no spin–orbit coupling. They hold for this slab and coverage, and the slab's size wasn't varied for this case."], "doubts": ["Semilocal DFT spreads an unpaired electron too widely, which usually lowers a radical's barriers, and can remove them."], "reacting_bonds": {"mechanism_searched": "The reacting Si atom takes Br from the molecule, whose rest leaves as a radical. Its taking H instead wasn't searched, and may be easier.", "where_the_product's_search_began": "directly", "bonds_to_form": ["Si85–Br120"], "bonds_to_break": ["Br120–H121"]}, "outcome": "No path for this step was found, so the barrier is unknown. The search ended thus: “The path has a hump, at which no saddle was found.” The product is the lowest that a separate search with the potential found, relaxed by DFT.", "values": [{"quantity": "barrier", "definition": "No path was found.", "eV": null}, {"quantity": "adsorption energy", "definition": "The energy of the adsorbed complex less that of the reactants apart. It's negative where the gas binds, before it reacts. Only places near the reacting sites were searched.", "eV": {"r²SCAN+rVV10": -0.19, "HSE06-D3(BJ)": -0.27, "rev-vdW-DF2": -0.21, "RPBE": 0.06}, "agreement": "The slab's 3 methods with dispersion agree on the sign, and span 0.08 eV, or 42% of r²SCAN+rVV10's value. RPBE, without dispersion, has the opposite sign to r²SCAN+rVV10.", "zero_point_term_to_add_eV": {"r²SCAN+rVV10": 0.02}}, {"quantity": "reaction energy", "definition": "The energy of the products apart less that of the reactants apart. It's negative where the step releases energy.", "eV": {"r²SCAN+rVV10": -0.24, "HSE06-D3(BJ)": -0.46, "rev-vdW-DF2": -0.13, "RPBE": 0.27}, "agreement": "The slab's 3 methods with dispersion agree on the sign, and span 0.33 eV, or 138% of r²SCAN+rVV10's value. RPBE, without dispersion, has the opposite sign to r²SCAN+rVV10.", "zero_point_term_to_add_eV": {"r²SCAN+rVV10": -0.13}}], "states": {"about": "All of these are r²SCAN+rVV10's, unless a key names another method. An atom's number is its place in the cell, and a bonded neighbour is any atom within about 1.3 times the sum of the covalent radii, which at a saddle can be a mere contact. Energies count from the surface before the step, with any arriving gas far away. Stiff vibrations are the harmonic ones above 1300 cm⁻¹, of the atoms around the reacting bonds alone. An atom's moment is that within its Voronoi cell. A slab's gap and edges are those of the whole thin slab at its k-points, surface states and underside included, so they aren't the material's own. Where a molecule has no bound empty level, its LUMO is a state of its box. The dipole is the whole cell's, and is positive where its positive end is on top. Bader's charges are from VASP's smooth valence density, in basins that critic2 found, and in tests lay up to 0.23 e from those of our DFT code (about 6% of Si's, and 10% of H's). ", "in_order": [{"state": "the surface before the step", "is": "a minimum", "bonded_neighbours_Å": {"Si85": "C82 1.88, C73 1.88, C83 1.88"}, "bader_charges_e": {"Si85": 2.06}, "moments_muB": {"cell": 1.0, "Si85": 0.64}, "gap_eV": {"r²SCAN+rVV10": 1.74, "HSE06-D3(BJ)": 2.21}, "band_edges_from_the_vacuum_eV": {"r²SCAN+rVV10": {"highest_filled": -5.37, "lowest_empty": -3.63}, "HSE06-D3(BJ)": {"highest_filled": -5.63, "lowest_empty": -3.42}}, "dipole_e_Å": -1.04}, {"state": "the arriving gas", "is": "a molecule of HBr", "lengths_Å": {"Br120–H121": 1.42}, "stiff_vibrations_per_cm": [2650], "bonded_neighbours_Å": {"Br120": "H121 1.42", "H121": "Br120 1.42"}, "bader_charges_e": {"Br120": -0.13, "H121": 0.13}, "homo_lumo_gap_eV": {"r²SCAN+rVV10": 6.77, "HSE06-D3(BJ)": 7.31}}, {"state": "the adsorbed complex", "is": "a minimum off the path, the lowest that was found with the gas whole, which may lie at another site", "energy_eV": -0.19, "lengths_Å": {"Br120–H121": 1.43, "Br120–Si85": 3.47, "Br120–H111": 3.51}, "stiff_vibrations_per_cm": [2524], "bonded_neighbours_Å": {"Si85": "C83 1.88, C82 1.88, C73 1.88", "H111": "Si88 1.49", "Br120": "H121 1.43", "H121": "Br120 1.43"}, "bader_charges_e": {"Si85": 2.09, "H111": -0.65, "Br120": -0.16, "H121": 0.12, "sum over the atoms from the gas": -0.04}, "moments_muB": {"cell": 1.0, "Si85": 0.59}, "gap_eV": {"r²SCAN+rVV10": 1.68, "HSE06-D3(BJ)": 2.13}, "dipole_e_Å": -0.91}, {"state": "the surface after the step", "is": "a minimum", "lengths_Å": {"Si85–Br120": 2.25}, "bonded_neighbours_Å": {"Si85": "C83 1.87, C82 1.87, C73 1.87, Br120 2.25", "Br120": "Si85 2.25"}, "bader_charges_e": {"Si85": 2.72, "Br120": -0.69}, "gap_eV": {"r²SCAN+rVV10": 2.82, "HSE06-D3(BJ)": 3.42}, "band_edges_from_the_vacuum_eV": {"r²SCAN+rVV10": {"highest_filled": -6.27, "lowest_empty": -3.45}, "HSE06-D3(BJ)": {"highest_filled": -6.66, "lowest_empty": -3.25}}, "dipole_e_Å": -1.12}, {"state": "the leaving gas", "is": "an atom of H", "bonded_neighbours_Å": {"H121": "none"}, "bader_charges_e": {"H121": 0.0}, "moments_muB": {"molecule": 1.0, "H121": 1.0}}]}, "structures": {"about": "Positions in Å of the reacting groups and the atoms that hold them, with the vacuum along +z. The minima and saddles are r²SCAN+rVV10's. The slab is periodic in its plane, so two bonded atoms may be printed a cell apart.", "the surface before the step": "C73 -0.88 4.61 14.65; C82 -3.55 3.07 14.65; C83 -3.55 6.16 14.65; Si85 -2.66 4.61 15.25", "the surface after the step": "C73 -0.89 4.61 14.67; C82 -3.55 3.07 14.67; C83 -3.55 6.15 14.67; Si85 -2.66 4.61 15.25; Br120 -2.66 4.61 17.50"}, "notes_on_the_results": {"doubts": ["It ends on a hexagonally stacked bilayer, which is one of this polytype's two sorts of terrace."]}, "run_times": ["r²SCAN+rVV10 relaxation in VASP, with the learned potential PET-MAD choosing the steps, 6 runs (119 to 121 atoms): 414 to 1,023 s each on 32 vCPUs (AMD EPYC, Intel Xeon).", "r²SCAN+rVV10 single point in VASP, after a rough start in RPBE, 6 runs (119 to 121 atoms): 254 to 673 s each on 32 vCPUs (AMD EPYC, Intel Xeon).", "search for the step's paths with the learned potential PET-MAD and D3(BJ), 2 runs (121 atoms): 525 to 1,173 s each on 16 vCPUs (AMD EPYC, Intel Xeon).", "starts for a second search with the learned potential PET-MAD and D3(BJ), 2 runs (121 atoms): 203 to 397 s each on 8 vCPUs (AMD EPYC).", "searches for saddles and their ends with a learned potential, and not DFT, 2 runs (121 atoms): 24 to 40 s each on one shared H100.", "single points on a second search's paths with the learned potential PET-MAD and D3(BJ), 2 runs (121 atoms): 62 to 129 s each on 4 vCPUs (AMD EPYC, Intel Xeon).", "r²SCAN+rVV10 relaxation of a molecule in VASP, with the learned potential PET-MAD choosing the steps, 2 runs (1 to 2 atoms): 61 to 103 s each on 8 vCPUs (AMD EPYC).", "r²SCAN+rVV10 single point of a molecule in VASP, after a rough start in RPBE, 2 runs (1 to 2 atoms): 95 to 146 s each on 8 vCPUs (AMD EPYC).", "r²SCAN+rVV10 search for saddles and their ends in VASP, with the learned potential PET-MAD choosing the steps, 2 runs (121 atoms): 55,071 to 67,982 s each on 32 vCPUs (AMD EPYC).", "search for the lowest product with the learned potential PET-MAD and D3(BJ) (121 atoms): 108 s on 16 vCPUs (Intel Xeon).", "first guesses at the step's saddles with the learned potential PET-MAD and D3(BJ) (121 atoms): 528 s on 16 vCPUs (AMD EPYC).", "relaxations with a learned potential, and not DFT (120 atoms): 15 s on one shared H100.", "checks of the proposed structures with the learned potential PET-MAD and D3(BJ) (121 atoms): 28 s on 8 vCPUs (Intel Xeon).", "rev-vdW-DF2 single point of a molecule in VASP, after a rough start in RPBE, 2 runs (1 to 2 atoms): 32 to 72 s each on 8 vCPUs (AMD EPYC).", "RPBE single point of a molecule in VASP, after a rough start in RPBE, 2 runs (1 to 2 atoms): 15 to 32 s each on 8 vCPUs (AMD EPYC, Intel Xeon).", "HSE06-D3(BJ) single point of a molecule in VASP, after a rough start in RPBE, 2 runs (1 to 2 atoms): 23 to 55 s each on 8 vCPUs (AMD EPYC).", "rev-vdW-DF2 single point in VASP, after a rough start in RPBE, 4 runs (119 to 121 atoms): 140 to 382 s each on 16 vCPUs (AMD EPYC, Intel Xeon).", "RPBE single point in VASP, after a rough start in RPBE, 4 runs (119 to 121 atoms): 120 to 282 s each on 16 vCPUs (AMD EPYC, Intel Xeon).", "HSE06-D3(BJ) single point in VASP, after a rough start in RPBE, 4 runs (119 to 121 atoms): 465 to 710 s each on 32 vCPUs (AMD EPYC, Intel Xeon).", "r²SCAN+rVV10 force constants by finite differences in VASP, 4 runs (119 to 121 atoms): 1,545 to 3,215 s each on 32 vCPUs (AMD EPYC, Intel Xeon).", "r²SCAN+rVV10 force constants by finite differences in VASP, 2 runs (1 to 2 atoms): 238 to 307 s each on 8 vCPUs (AMD EPYC)."]}